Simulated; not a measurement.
{"material": "amorphous SiO₂/largely crystalline HfO₂ with an oxide layer of 75% U and 25% Al", "family": "dipole layers between amorphous silica and largely crystalline hafnia", "design": {"dopant": "U", "codopant": "Al", "share": 25}, "added_cations_1e14_per_cm2": {"Al": 1.81, "U": 5.44}, "method": "Learned potentials made this structure. NEP89 quenched the two films, and PET-MAD relaxed them, and then, with every mass set to 25 u, melted the middle of the stack at 5000 K, held it at 3200 K for 4.5 ps, cooled it to 1400 K in 9 ps and then to 100 K, and relaxed it. r²SCAN at 500 eV (PAW, Γ point, dipole correction) then relaxed it for up to 12 steps, towards 0.12 eV/Å. Atoms tagged 0 stayed where the potentials put them, and those tagged 2 moved as one body. The undoped stacks' and crystalline oxides' values were calculated beforehand in the DFT code, with the same PAW files. A threshold shift is the vacuum step of a blank, which is the same stack with a layer of HfO₂, less this stack's.", "check_against_measurements": "This method missed its check: for six elements, differences between mean shifts were 0.32 V off, where 0.25 was allowed and predicting no change gives 0.44. That supports a large change's direction, and not its size. The other quantities are unchecked. Measured with Al alone, in other stacks: +40 mV for each 10¹⁴/cm² (Suarez-Segovia et al., IEEE Electron Device Letters), and +0.12 V for 0.56 nm of its oxide (Zheng et al., IEEE Transactions on Electron Devices, 2022). No measured shift was compared for U.", "limits": "There is no silicon channel, gate metal or fixed charge, and the layer was put at the interface by hand. The potentials have no explicit long-range electrostatics. PET-MAD's energies favour large dipoles more than r²SCAN's do, so it probably exaggerates differences between layers. The slab's free faces can set its gap. The melt's height is fixed by an assumed volume for each oxide, which the added thickness mostly repeats.", "note": "This is one small glass. Its step scatters from glass to glass by 0.6 to 1.2 V, depending on the layer, so only the mean of many is a prediction. A state's shares are as the DFT code divides it among the atoms, and another division would give other shares.", "zero_of_the_shifts": "The blank only adds HfO₂ to HfO₂, which should shift nothing, yet its vacuum step lies 0.26 ± 0.05 V from that of the stack with no layer, for an unknown cause. So the zero of these shifts is unsure by about that much, and those from the blank were mostly more negative than the measured ones. This layer's mean shift is negative from the blank and positive from the stack with no layer, so the calculation doesn't show which way it moves a threshold.", "threshold_shift_of_all_cells_V": {"mean": -0.113, "standard_error": 0.063, "cells": 118, "mean_from_the_stack_with_no_layer": 0.161}, "r2SCAN": {"vacuum_step_hafnia_less_silica_eV": -1.643, "slab_gap_eV": 2.014, "highest_filled_state_shares": {"Si": 0.0, "O": 0.89, "Hf": 0.03, "U": 0.08, "Al": 0.0}, "lowest_empty_state_shares": {"Si": 0.0, "O": 0.11, "Hf": 0.0, "U": 0.89, "Al": 0.0}, "threshold_shift_V": 0.042, "largest_force_left_eV_per_angstrom": 0.12, "dopants": {"Al": {"effective_coordination_number": 4.31, "oxygen_bond_angstrom": 1.804, "share_of_its_oxygens_on_Si": 0.11, "share_of_its_oxygens_on_Hf": 0.89}, "U": {"effective_coordination_number": 4.36, "oxygen_bond_angstrom": 2.004, "share_of_its_oxygens_on_Si": 0.2, "share_of_its_oxygens_on_Hf": 0.44}}, "Si_O_Si_bridges": 44, "oxygens_on_one_Si": 8, "O_O_bonds": 0}, "structure_from_the_learned_potentials": {"cell_angstrom": [10.5, 10.5, 30.0], "elements": "Si Si Si Si O Si O O O O O O O O Si O Si O O O O Si Si O Si O Si Si O Si O Si O O Si O O Si Si O Si O O O Si O Si O O O O O O O O Si O O O Si O O O O O O Si O O O Si O O O O Hf Hf Hf O O Hf O Hf O Hf O O Hf O O Hf Hf O O Hf Hf O O Hf Hf O O O O Hf O O Hf O Hf O O Hf O O O O O O O Hf O O O O Hf Hf O O O O O Hf Hf O O O O O O O O Hf Hf O U O O U O U O O O O O O O Al O O Al O U U O U O O O O O O", "tags": "10110101010010101001100110010000001010010001110011011111001011010101111012222222211112211112212111111122111221212121221211121121221112221212222211111111111111111111111111111", "positions_angstrom": [[7.532, 1.714, 16.476], [0.029, 0.477, 6.211], [4.314, 1.169, 10.92], [1.412, 1.076, 9.89], [0.359, 4.674, 5.572], [9.322, 2.482, 11.005], [9.82, 3.483, 7.594], [8.653, 1.142, 11.647], [0.684, 6.24, 7.782], [6.849, 9.583, 11.814], [0.181, 1.954, 5.56], [3.672, 9.9, 7.864], [10.183, 7.517, 10.043], [10.15, 7.222, 5.583], [4.455, 3.853, 9.524], [7.643, 7.976, 5.661], [10.311, 6.172, 9.138], [6.54, 6.491, 7.459], [8.519, 3.264, 5.291], [4.895, 10.452, 10.013], [1.252, 8.206, 12.098], [5.299, 6.483, 8.471], [2.772, 0.63, 7.262], [1.373, 4.549, 12.416], [8.295, 10.068, 11.331], [7.267, 3.893, 7.514], [9.726, 9.904, 8.732], [1.983, 5.016, 10.974], [4.418, 3.445, 7.963], [9.18, 8.419, 6.088], [9.658, 9.838, 5.412], [4.358, 3.107, 6.392], [4.987, 6.878, 5.38], [2.139, 1.494, 8.49], [10.306, 4.808, 12.825], [1.559, 10.446, 6.42], [3.847, 8.554, 12.432], [0.732, 6.16, 6.152], [6.57, 6.749, 5.871], [5.221, 7.981, 9.092], [3.713, 6.039, 6.043], [9.44, 8.628, 7.707], [3.912, 6.239, 7.647], [4.967, 2.561, 10.372], [4.191, 9.227, 9.239], [2.835, 6.368, 11.194], [8.556, 4.02, 8.468], [9.779, 0.637, 7.656], [4.84, 0.881, 12.423], [9.879, 6.332, 12.384], [2.232, 6.563, 5.65], [0.316, 2.127, 10.445], [5.334, 5.25, 9.561], [9.325, 9.013, 12.04], [8.428, 3.09, 9.78], [10.254, 7.752, 11.675], [7.074, 5.351, 5.22], [8.817, 5.601, 8.791], [9.402, 3.661, 12.109], [9.993, 3.36, 5.983], [0.643, 5.145, 10.067], [2.671, 1.049, 10.926], [3.708, 4.437, 5.695], [0.593, 10.165, 9.615], [3.584, 1.677, 6.303], [6.977, 10.072, 14.497], [7.146, 3.866, 5.889], [2.978, 4.052, 10.166], [2.885, 8.674, 10.015], [8.456, 9.949, 9.712], [2.716, 7.96, 11.459], [5.812, 2.971, 5.659], [8.438, 4.753, 16.65], [0.699, 6.636, 24.727], [7.703, 6.636, 24.72], [4.202, 0.017, 23.249], [5.952, 2.682, 24.35], [7.702, 0.019, 23.251], [5.952, 4.152, 22.957], [9.454, 6.681, 22.764], [9.451, 2.681, 24.356], [7.835, 0.197, 21.057], [4.273, 9.431, 18.886], [7.629, 2.558, 17.857], [8.08, 4.121, 19.037], [5.953, 6.68, 22.764], [9.452, 4.152, 22.966], [10.495, 0.739, 17.15], [7.739, 2.67, 15.174], [4.807, 7.621, 19.535], [0.227, 7.152, 17.834], [7.702, 5.267, 23.246], [7.698, 3.829, 24.777], [0.528, 5.551, 21.198], [0.702, 5.269, 23.252], [7.937, 9.351, 19.092], [3.543, 5.87, 15.976], [10.062, 8.468, 19.945], [1.362, 3.45, 18.266], [2.649, 1.419, 20.492], [8.356, 7.196, 14.789], [3.84, 10.176, 14.901], [2.448, 1.433, 22.767], [2.451, 9.405, 22.966], [9.324, 1.61, 20.635], [10.482, 2.697, 16.725], [1.162, 0.154, 15.59], [0.7, 0.019, 23.252], [5.954, 1.429, 22.766], [5.978, 6.447, 20.602], [2.448, 6.683, 22.768], [9.488, 0.296, 19.034], [4.202, 5.268, 23.248], [3.566, 0.248, 17.391], [4.204, 6.634, 24.722], [7.52, 2.732, 20.5], [9.451, 9.404, 22.96], [4.203, 3.827, 24.775], [0.613, 0.455, 21.078], [5.953, 9.401, 22.96], [5.928, 1.384, 20.597], [4.264, 5.436, 21.159], [7.774, 5.386, 21.067], [0.701, 1.387, 24.727], [6.085, 10.377, 19.263], [9.397, 6.736, 20.693], [2.452, 2.681, 24.352], [1.153, 7.637, 16.032], [7.7, 9.078, 24.777], [0.699, 9.079, 24.778], [8.874, 8.258, 17.547], [1.624, 6.903, 19.198], [2.387, 5.488, 20.406], [2.45, 7.932, 24.354], [4.202, 9.076, 24.776], [0.702, 3.829, 24.78], [9.858, 3.212, 19.455], [7.702, 1.386, 24.726], [0.857, 9.368, 17.83], [4.201, 1.385, 24.721], [2.452, 4.154, 22.963], [9.451, 1.432, 22.77], [5.952, 7.93, 24.35], [9.451, 7.93, 24.35], [6.141, 5.234, 18.926], [4.624, 5.679, 17.401], [4.353, 2.181, 19.7], [1.342, 1.428, 18.695], [7.398, 8.332, 15.855], [3.063, 4.821, 18.555], [4.166, 1.852, 16.051], [6.029, 1.09, 16.424], [6.448, 8.993, 17.361], [8.603, 0.475, 16.508], [1.96, 3.421, 20.277], [5.488, 3.974, 16.457], [2.527, 9.857, 19.775], [3.683, 8.173, 17.292], [0.728, 9.806, 19.612], [4.386, 2.582, 14.414], [5.699, 7.997, 14.402], [10.114, 4.281, 16.072], [4.29, 0.23, 21.217], [2.416, 9.185, 16.111], [7.167, 4.715, 15.136], [6.268, 4.83, 13.603], [5.398, 9.63, 13.369], [2.63, 2.878, 16.749], [6.33, 6.392, 16.367], [9.99, 4.654, 14.401], [9.276, 5.887, 18.911], [0.61, 5.162, 17.205], [7.524, 7.855, 20.321]]}, "structure_after_r2SCAN": {"cell_angstrom": [10.5, 10.5, 30.0], "elements": "Si Si Si Si O Si O O O O O O O O Si O Si O O O O Si Si O Si O Si Si O Si O Si O O Si O O Si Si O Si O O O Si O Si O O O O O O O O Si O O O Si O O O O O O Si O O O Si O O O O Hf Hf Hf O O Hf O Hf O Hf O O Hf O O Hf Hf O O Hf Hf O O Hf Hf O O O O Hf O O Hf O Hf O O Hf O O O O O O O Hf O O O O Hf Hf O O O O O Hf Hf O O O O O O O O Hf Hf O U O O U O U O O O O O O O Al O O Al O U U O U O O O O O O", "tags": "10110101010010101001100110010000001010010001110011011111001011010101111012222222211112211112212111111122111221212121221211121121221112221212222211111111111111111111111111111", "positions_angstrom": [[7.681, 2.021, 16.572], [0.029, 0.477, 6.211], [4.313, 1.191, 10.906], [1.413, 1.088, 9.89], [0.359, 4.674, 5.572], [9.363, 2.528, 11.02], [9.82, 3.483, 7.594], [8.71, 1.179, 11.662], [0.684, 6.24, 7.782], [6.873, 9.686, 11.837], [0.181, 1.954, 5.56], [3.672, 9.9, 7.864], [10.192, 7.551, 10.021], [10.15, 7.222, 5.583], [4.454, 3.87, 9.514], [7.643, 7.976, 5.661], [10.311, 6.183, 9.134], [6.54, 6.491, 7.459], [8.519, 3.264, 5.291], [4.913, 10.474, 10.015], [1.267, 8.232, 12.102], [5.299, 6.483, 8.471], [2.772, 0.63, 7.262], [1.419, 4.616, 12.437], [8.336, 10.12, 11.331], [7.267, 3.893, 7.514], [9.726, 9.904, 8.732], [2.014, 5.069, 10.978], [4.418, 3.445, 7.963], [9.18, 8.419, 6.088], [9.658, 9.838, 5.412], [4.358, 3.107, 6.392], [4.987, 6.878, 5.38], [2.139, 1.494, 8.49], [10.35, 4.875, 12.826], [1.559, 10.446, 6.42], [3.859, 8.586, 12.527], [0.732, 6.16, 6.152], [6.57, 6.749, 5.871], [5.219, 7.986, 9.097], [3.713, 6.039, 6.043], [9.44, 8.628, 7.707], [3.912, 6.239, 7.647], [4.963, 2.583, 10.371], [4.206, 9.244, 9.242], [2.88, 6.412, 11.209], [8.556, 4.02, 8.468], [9.779, 0.637, 7.656], [4.825, 0.934, 12.427], [9.88, 6.374, 12.356], [2.232, 6.563, 5.65], [0.345, 2.168, 10.445], [5.348, 5.253, 9.56], [9.339, 9.039, 12.029], [8.447, 3.126, 9.812], [10.276, 7.788, 11.648], [7.074, 5.351, 5.22], [8.817, 5.601, 8.791], [9.467, 3.686, 12.155], [9.993, 3.36, 5.983], [0.658, 5.19, 10.093], [2.676, 1.062, 10.926], [3.708, 4.437, 5.695], [0.584, 10.182, 9.63], [3.584, 1.677, 6.303], [7.066, 10.232, 14.513], [7.146, 3.866, 5.889], [2.984, 4.088, 10.163], [2.92, 8.73, 10.072], [8.457, 9.976, 9.716], [2.753, 7.999, 11.505], [5.812, 2.971, 5.659], [8.65, 5.045, 16.734], [0.901, 6.977, 24.794], [7.905, 6.977, 24.787], [4.404, 0.358, 23.316], [6.154, 3.023, 24.417], [7.904, 0.36, 23.318], [6.154, 4.493, 23.024], [9.656, 7.022, 22.831], [9.653, 3.022, 24.423], [8.038, 0.54, 21.118], [4.49, 9.785, 18.998], [7.786, 2.879, 17.938], [8.269, 4.463, 19.089], [6.155, 7.021, 22.831], [9.655, 4.494, 23.033], [10.672, 1.057, 17.211], [7.852, 2.98, 15.262], [4.988, 7.998, 19.679], [0.395, 7.458, 17.918], [7.904, 5.608, 23.314], [7.9, 4.17, 24.844], [0.715, 5.873, 21.27], [0.904, 5.61, 23.319], [8.125, 9.689, 19.171], [3.721, 6.158, 16.058], [10.256, 8.793, 19.988], [1.547, 3.78, 18.328], [2.836, 1.751, 20.565], [8.479, 7.462, 14.885], [3.998, 10.48, 14.954], [2.651, 1.774, 22.834], [2.653, 9.746, 23.033], [9.517, 1.949, 20.702], [10.685, 3.003, 16.767], [1.364, 0.449, 15.666], [0.902, 0.36, 23.32], [6.156, 1.77, 22.834], [6.173, 6.788, 20.68], [2.65, 7.024, 22.836], [9.689, 0.627, 19.096], [4.404, 5.609, 23.315], [3.724, 0.556, 17.428], [4.406, 6.975, 24.79], [7.721, 3.077, 20.564], [9.653, 9.745, 23.028], [4.405, 4.168, 24.842], [0.805, 0.79, 21.14], [6.155, 9.742, 23.027], [6.127, 1.741, 20.667], [4.465, 5.766, 21.227], [7.975, 5.728, 21.132], [0.903, 1.728, 24.794], [6.296, 10.745, 19.328], [9.588, 7.07, 20.772], [2.654, 3.022, 24.42], [1.352, 7.948, 16.1], [7.902, 9.419, 24.844], [0.901, 9.42, 24.845], [9.048, 8.59, 17.582], [1.788, 7.202, 19.27], [2.576, 5.817, 20.502], [2.653, 8.273, 24.421], [4.404, 9.417, 24.844], [0.904, 4.17, 24.847], [10.043, 3.541, 19.491], [7.904, 1.727, 24.793], [1.064, 9.68, 17.895], [4.403, 1.726, 24.789], [2.654, 4.495, 23.031], [9.653, 1.773, 22.837], [6.154, 8.271, 24.417], [9.653, 8.271, 24.417], [6.323, 5.583, 18.995], [4.801, 5.995, 17.479], [4.54, 2.516, 19.771], [1.529, 1.755, 18.739], [7.53, 8.636, 15.951], [3.242, 5.168, 18.63], [4.313, 2.125, 16.066], [6.184, 1.4, 16.519], [6.607, 9.277, 17.496], [8.766, 0.794, 16.584], [2.142, 3.748, 20.34], [5.652, 4.314, 16.497], [2.716, 10.206, 19.836], [3.869, 8.475, 17.415], [0.919, 10.145, 19.673], [4.555, 2.837, 14.436], [5.72, 8.224, 14.575], [10.306, 4.576, 16.111], [4.497, 0.548, 21.266], [2.609, 9.473, 16.199], [7.376, 5.032, 15.203], [6.451, 5.218, 13.708], [5.449, 9.732, 13.386], [2.86, 3.226, 16.848], [6.537, 6.704, 16.458], [10.047, 4.825, 14.424], [9.472, 6.226, 18.98], [0.794, 5.482, 17.225], [7.725, 8.19, 20.386]]}, "run_times": ["melt and quench of 2 cells with the learned potential PET-MAD, 64 runs (173 atoms): 2,999 to 6,741 s each on 4 vCPUs (AMD EPYC, Intel Xeon).", "r²SCAN relaxation, 126 runs (173 atoms): 633 to 6,068 s each on 16 vCPUs (AMD EPYC, Intel Xeon).", "HSE06 single point, 4 runs (173 atoms): 687 to 966 s each on 16 vCPUs (AMD EPYC, Intel Xeon)."]}